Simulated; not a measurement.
{"material": "amorphous SiO₂/largely crystalline HfO₂ with an oxide layer of 50% Ba and 50% Y", "family": "dipole layers between amorphous silica and largely crystalline hafnia", "design": {"dopant": "Y", "codopant": "Ba", "share": 50}, "added_cations_1e14_per_cm2": {"Ba": 3.63, "Y": 3.63}, "method": "Learned potentials made this structure. NEP89 quenched the two films, and PET-MAD relaxed them, and then, with every mass set to 25 u, melted the middle of the stack at 5000 K, held it at 3200 K for 4.5 ps, cooled it to 1400 K in 9 ps and then to 100 K, and relaxed it. r²SCAN at 500 eV (PAW, Γ point, dipole correction) then relaxed it for up to 12 steps, towards 0.12 eV/Å. Atoms tagged 0 stayed where the potentials put them, and those tagged 2 moved as one body. The undoped stacks' and crystalline oxides' values were calculated beforehand in the DFT code, with the same PAW files. A threshold shift is the vacuum step of a blank, which is the same stack with a layer of HfO₂, less this stack's.", "check_against_measurements": "This method missed its check: for six elements, differences between mean shifts were 0.32 V off, where 0.25 was allowed and predicting no change gives 0.44. That supports a large change's direction, and not its size. The other quantities are unchecked. No measured shift was compared for Ba. Measured with Y alone, in other stacks: −0.14 V for 0.1 nm of its oxide, and −0.22 V for 0.7 nm (Zheng et al., IEEE Transactions on Electron Devices, 2022).", "limits": "There is no silicon channel, gate metal or fixed charge, and the layer was put at the interface by hand. The potentials have no explicit long-range electrostatics. PET-MAD's energies favour large dipoles more than r²SCAN's do, so it probably exaggerates differences between layers. The slab's free faces can set its gap. The melt's height is fixed by an assumed volume for each oxide, which the added thickness mostly repeats.", "note": "This is one small glass. Its step scatters from glass to glass by 0.6 to 1.2 V, depending on the layer, so only the mean of many is a prediction. A state's shares are as the DFT code divides it among the atoms, and another division would give other shares.", "zero_of_the_shifts": "The blank only adds HfO₂ to HfO₂, which should shift nothing, yet its vacuum step lies 0.26 ± 0.05 V from that of the stack with no layer, for an unknown cause. So the zero of these shifts is unsure by about that much, and those from the blank were mostly more negative than the measured ones.", "threshold_shift_of_all_cells_V": {"mean": -1.091, "standard_error": 0.063, "cells": 128, "mean_from_the_stack_with_no_layer": -0.827}, "r2SCAN": {"vacuum_step_hafnia_less_silica_eV": -0.16, "slab_gap_eV": 3.453, "highest_filled_state_shares": {"Si": 0.0, "O": 0.94, "Hf": 0.06, "Ba": 0.0, "Y": 0.0}, "lowest_empty_state_shares": {"Si": 0.0, "O": 0.4, "Hf": 0.59, "Ba": 0.0, "Y": 0.0}, "threshold_shift_V": -1.0, "largest_force_left_eV_per_angstrom": 0.097, "dopants": {"Ba": {"effective_coordination_number": 5.25, "oxygen_bond_angstrom": 2.714, "share_of_its_oxygens_on_Si": 0.33, "share_of_its_oxygens_on_Hf": 0.67}, "Y": {"effective_coordination_number": 5.89, "oxygen_bond_angstrom": 2.294, "share_of_its_oxygens_on_Si": 0.3, "share_of_its_oxygens_on_Hf": 0.7}}, "Si_O_Si_bridges": 45, "oxygens_on_one_Si": 6, "O_O_bonds": 0}, "structure_from_the_learned_potentials": {"cell_angstrom": [10.5, 10.5, 30.0], "elements": "Si Si O O Si O Si O Si Si O O O O O O Si O O Si O O Si O O O O O Si O O O O Si O O Si Si O O Si O Si Si O O Si Si O O O O O O Si O O O O O O O Si O O Si O Si Si O O Si O O O O O O Hf O Hf O O O Hf O O O O O O O Hf O O Hf O O O Hf O Hf Hf Hf Hf O Hf O Hf Hf O Hf O O O O O Hf O O Hf Hf O O Hf Hf O O O O O O O O O Hf Hf O O O Hf O Hf Hf O O Ba O O Y O Y Y Ba Ba Y O O O Ba O O", "tags": "010100001110000111011110010011111110011000011100010101100011100111101110222111122111211111221222111121221221211221212112212121111211122211211112111111111111111111", "positions_angstrom": [[4.026, 0.804, 6.213], [8.784, 4.616, 10.366], [7.85, 9.579, 5.367], [8.074, 5.975, 9.9], [6.425, 9.243, 6.124], [7.815, 1.216, 8.58], [9.622, 6.257, 6.042], [5.628, 2.714, 8.86], [5.063, 9.492, 13.516], [2.501, 2.696, 10.777], [1.416, 5.577, 12.064], [0.784, 2.546, 5.522], [5.471, 4.987, 5.573], [0.204, 5.222, 5.341], [9.85, 6.064, 7.66], [5.942, 7.478, 10.107], [6.945, 2.124, 9.633], [2.217, 9.801, 9.52], [6.724, 6.075, 7.634], [6.61, 6.257, 9.266], [10.094, 4.327, 9.493], [3.551, 3.822, 10.296], [0.406, 4.282, 12.266], [9.876, 7.841, 5.695], [8.093, 5.905, 5.532], [6.416, 10.345, 13.214], [2.8, 4.302, 5.461], [1.184, 4.244, 7.534], [5.06, 7.162, 11.491], [6.485, 1.392, 11.04], [1.503, 6.149, 9.406], [2.162, 1.877, 9.459], [3.769, 4.002, 15.484], [4.686, 3.995, 9.135], [5.666, 5.054, 9.783], [3.598, 0.368, 7.746], [8.024, 10.09, 8.49], [2.043, 6.534, 10.88], [4.724, 8.609, 12.208], [4.524, 2.376, 6.057], [1.084, 0.961, 5.825], [5.212, 10.276, 5.74], [9.383, 9.387, 5.936], [8.992, 9.5, 11.233], [9.389, 4.734, 11.866], [3.254, 1.971, 12.031], [1.238, 4.073, 5.922], [2.177, 0.593, 8.535], [4.113, 4.438, 7.714], [3.881, 0.152, 13.747], [6.049, 7.687, 5.726], [3.615, 6.629, 10.898], [2.629, 0.649, 5.344], [7.966, 9.492, 9.978], [7.244, 1.01, 12.454], [6.734, 9.429, 7.726], [9.28, 9.691, 7.542], [1.032, 0.646, 7.413], [7.832, 3.342, 10.201], [1.067, 3.156, 11.307], [1.438, 7.972, 11.294], [10.432, 10.447, 5.243], [4.257, 4.004, 6.156], [8.737, 0.4, 12.131], [5.604, 6.11, 12.544], [1.36, 9.512, 10.834], [10.368, 9.91, 10.456], [0.467, 5.274, 8.554], [2.594, 0.868, 13.079], [9.031, 8.273, 12.181], [1.756, 10.328, 12.17], [6.55, 6.152, 6.039], [5.48, 9.862, 23.945], [7.946, 8.443, 22.602], [2.93, 9.986, 24.058], [10.386, 1.546, 18.795], [7.728, 1.729, 18.629], [0.113, 1.396, 21.948], [9.129, 1.503, 20.413], [10.453, 10.014, 24.101], [9.782, 1.439, 23.748], [1.674, 3.185, 20.336], [0.101, 8.232, 21.951], [10.438, 8.916, 18.817], [9.549, 4.777, 23.615], [1.433, 7.237, 17.666], [8.66, 10.152, 20.76], [7.548, 2.403, 21.206], [3.823, 7.429, 19.531], [0.226, 4.844, 21.955], [3.041, 6.643, 23.986], [7.97, 4.591, 22.431], [6.076, 1.847, 19.978], [0.545, 3.102, 23.895], [8.415, 6.469, 24.076], [6.701, 10.047, 22.375], [1.524, 6.486, 20.319], [6.023, 6.429, 18.846], [5.473, 8.283, 21.775], [10.311, 6.114, 17.069], [5.51, 1.387, 22.139], [5.642, 8.519, 19.398], [4.185, 8.325, 23.496], [1.875, 3.098, 22.369], [9.009, 8.314, 20.022], [2.698, 8.352, 22.082], [1.586, 10.049, 22.452], [8.422, 4.811, 17.378], [4.237, 1.139, 23.749], [9.28, 2.927, 17.741], [4.965, 9.223, 17.725], [9.607, 8.118, 23.653], [0.355, 6.529, 23.957], [6.058, 10.319, 20.294], [2.775, 4.89, 22.141], [9.203, 3.775, 19.776], [5.762, 1.829, 24.757], [4.584, 5.431, 19.763], [1.782, 10.042, 20.456], [8.632, 3.049, 24.457], [6.911, 6.417, 22.558], [0.51, 4.768, 19.854], [8.02, 0.959, 23.027], [6.122, 3.977, 19.485], [4.304, 5.026, 23.65], [7.739, 5.269, 19.255], [0.547, 4.19, 17.852], [4.261, 1.979, 19.092], [2.196, 9.854, 17.901], [3.461, 3.103, 23.819], [9.884, 2.616, 15.931], [7.795, 6.704, 20.729], [1.938, 8.926, 15.422], [5.533, 6.855, 23.932], [2.715, 1.234, 22.227], [1.668, 6.553, 22.388], [4.268, 2.903, 17.165], [5.264, 5.268, 21.823], [5.993, 4.382, 24.437], [9.664, 6.299, 19.111], [0.484, 9.226, 16.726], [7.585, 2.202, 13.462], [1.952, 8.307, 19.368], [6.822, 2.896, 23.517], [7.572, 8.574, 18.72], [9.648, 7.749, 16.193], [7.233, 10.014, 16.528], [1.647, 1.49, 14.187], [5.112, 8.835, 14.969], [1.495, 3.505, 15.612], [0.296, 3.673, 13.708], [9.82, 1.513, 14.122], [3.669, 10.275, 16.242], [3.551, 6.658, 16.294], [5.361, 3.823, 13.302], [2.104, 1.3, 19.155], [1.002, 5.623, 15.551], [2.56, 1.956, 16.979], [5.27, 1.425, 16.34], [0.22, 7.524, 13.772], [3.691, 4.684, 18.218], [9.823, 10.404, 15.589]]}, "structure_after_r2SCAN": {"cell_angstrom": [10.5, 10.5, 30.0], "elements": "Si Si O O Si O Si O Si Si O O O O O O Si O O Si O O Si O O O O O Si O O O O Si O O Si Si O O Si O Si Si O O Si Si O O O O O O Si O O O O O O O Si O O Si O Si Si O O Si O O O O O O Hf O Hf O O O Hf O O O O O O O Hf O O Hf O O O Hf O Hf Hf Hf Hf O Hf O Hf Hf O Hf O O O O O Hf O O Hf Hf O O Hf Hf O O O O O O O O O Hf Hf O O O Hf O Hf Hf O O Ba O O Y O Y Y Ba Ba Y O O O Ba O O", "tags": "010100001110000111011110010011111110011000011100010101100011100111101110222111122111211111221222111121221221211221212112212121111211122211211112111111111111111111", "positions_angstrom": [[4.026, 0.804, 6.213], [8.785, 4.62, 10.352], [7.85, 9.579, 5.367], [8.068, 5.975, 9.889], [6.425, 9.243, 6.124], [7.815, 1.216, 8.58], [9.622, 6.257, 6.042], [5.628, 2.714, 8.86], [5.047, 9.535, 13.542], [2.489, 2.722, 10.773], [1.41, 5.642, 12.072], [0.784, 2.546, 5.522], [5.471, 4.987, 5.573], [0.204, 5.222, 5.341], [9.85, 6.064, 7.66], [5.934, 7.488, 10.119], [6.946, 2.126, 9.634], [2.208, 9.806, 9.517], [6.724, 6.075, 7.634], [6.602, 6.269, 9.273], [10.088, 4.318, 9.471], [3.527, 3.836, 10.26], [0.412, 4.348, 12.267], [9.876, 7.841, 5.695], [8.093, 5.905, 5.532], [6.398, 10.375, 13.208], [2.8, 4.302, 5.461], [1.184, 4.244, 7.534], [5.064, 7.158, 11.514], [6.492, 1.386, 11.027], [1.485, 6.165, 9.417], [2.138, 1.868, 9.475], [3.714, 4.243, 15.523], [4.687, 3.994, 9.137], [5.656, 5.065, 9.77], [3.598, 0.368, 7.746], [8.024, 10.09, 8.49], [2.046, 6.577, 10.882], [4.716, 8.586, 12.275], [4.524, 2.376, 6.057], [1.084, 0.961, 5.825], [5.212, 10.276, 5.74], [9.383, 9.387, 5.936], [8.979, 9.499, 11.232], [9.39, 4.752, 11.846], [3.24, 2.015, 12.033], [1.238, 4.073, 5.922], [2.177, 0.593, 8.535], [4.113, 4.438, 7.714], [3.863, 0.198, 13.724], [6.049, 7.687, 5.726], [3.617, 6.646, 10.903], [2.629, 0.649, 5.344], [7.964, 9.478, 9.965], [7.246, 1.02, 12.446], [6.734, 9.429, 7.726], [9.28, 9.691, 7.542], [1.032, 0.646, 7.413], [7.839, 3.343, 10.188], [1.068, 3.22, 11.306], [1.47, 8.021, 11.307], [10.432, 10.447, 5.243], [4.257, 4.004, 6.156], [8.726, 0.4, 12.117], [5.625, 6.091, 12.532], [1.35, 9.552, 10.841], [10.354, 9.907, 10.45], [0.467, 5.274, 8.554], [2.57, 0.929, 13.089], [9.017, 8.27, 12.175], [1.717, 10.405, 12.163], [6.55, 6.152, 6.039], [5.463, 10.154, 23.968], [7.929, 8.735, 22.626], [2.913, 10.278, 24.082], [10.368, 1.814, 18.819], [7.697, 1.996, 18.638], [0.095, 1.693, 21.973], [9.123, 1.774, 20.444], [10.436, 10.305, 24.124], [9.765, 1.731, 23.772], [1.675, 3.467, 20.353], [0.08, 8.506, 21.968], [10.424, 9.161, 18.831], [9.532, 5.068, 23.639], [1.403, 7.478, 17.682], [8.675, 10.424, 20.781], [7.538, 2.682, 21.206], [3.823, 7.71, 19.518], [0.213, 5.128, 21.967], [3.024, 6.935, 24.009], [7.953, 4.883, 22.455], [6.063, 2.13, 19.994], [0.528, 3.394, 23.918], [8.398, 6.76, 24.099], [6.684, 10.339, 22.398], [1.518, 6.752, 20.334], [6.024, 6.709, 18.86], [5.449, 8.572, 21.789], [10.289, 6.353, 17.092], [5.493, 1.679, 22.163], [5.639, 8.81, 19.422], [4.168, 8.617, 23.52], [1.858, 3.39, 22.392], [9.006, 8.582, 20.06], [2.681, 8.644, 22.106], [1.569, 10.341, 22.475], [8.39, 5.075, 17.394], [4.22, 1.431, 23.772], [9.247, 3.181, 17.763], [4.974, 9.552, 17.76], [9.59, 8.41, 23.676], [0.338, 6.82, 23.98], [6.069, 10.602, 20.323], [2.758, 5.182, 22.165], [9.184, 4.04, 19.787], [5.746, 2.121, 24.78], [4.582, 5.714, 19.779], [1.749, 10.306, 20.473], [8.615, 3.34, 24.48], [6.894, 6.709, 22.582], [0.491, 5.032, 19.88], [8.004, 1.25, 23.051], [6.096, 4.261, 19.514], [4.287, 5.318, 23.674], [7.73, 5.543, 19.285], [0.521, 4.435, 17.857], [4.244, 2.234, 19.102], [2.191, 10.094, 17.91], [3.444, 3.395, 23.843], [9.825, 2.817, 15.945], [7.794, 6.979, 20.753], [1.927, 9.125, 15.436], [5.516, 7.147, 23.956], [2.698, 1.526, 22.251], [1.651, 6.845, 22.411], [4.221, 3.153, 17.198], [5.25, 5.552, 21.837], [5.976, 4.674, 24.46], [9.651, 6.559, 19.13], [0.484, 9.436, 16.754], [7.587, 2.222, 13.443], [1.945, 8.565, 19.39], [6.805, 3.188, 23.541], [7.567, 8.846, 18.759], [9.633, 7.974, 16.188], [7.24, 10.222, 16.535], [1.66, 1.579, 14.213], [5.092, 8.956, 15.027], [1.448, 3.719, 15.658], [0.314, 3.773, 13.72], [9.811, 1.669, 14.16], [3.655, 10.523, 16.254], [3.532, 6.882, 16.316], [5.376, 3.852, 13.512], [2.076, 1.561, 19.186], [0.954, 5.832, 15.554], [2.532, 2.189, 17.013], [5.225, 1.718, 16.274], [0.258, 7.683, 13.807], [3.679, 4.943, 18.246], [9.814, 10.606, 15.614]]}, "run_times": ["melt and quench of 2 cells with the learned potential PET-MAD, 64 runs (162 atoms): 2,029 to 4,530 s each on 4 vCPUs (AMD EPYC, Intel Xeon).", "r²SCAN relaxation, 128 runs (162 atoms): 105 to 1,453 s each on 16 vCPUs (AMD EPYC, Intel Xeon).", "HSE06 single point, 4 runs (162 atoms): 361 to 460 s each on 16 vCPUs (AMD EPYC)."]}